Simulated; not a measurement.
{"formula": "TaW8", "space_group": "I4/mmm", "property": "plasma frequency and Fermi velocity", "method": {"name": "r²SCAN", "program": "The DFT code and BoltzTraP2 26.3.1", "known_error": "In our tests on 28 metals, its plasma frequencies missed the measured ones by 13% in the median and were mostly too high, most of all in the magnets Fe and FeSn, at 1.7 and 2.6 times the measured."}, "notes": ["BoltzTraP2 interpolated the bands from 357 irreducible k-points. The sums over the Fermi surface are at 300 K, without spin–orbit coupling. The plasma frequency is Drude's, unscreened. All electrons are taken to have one mean free path λ, which isn't calculated. Correlations that make electrons heavier are left out."], "values": {"plasma_frequency_eV": 6.2, "rms_fermi_velocity_1e5_m_per_s": 8.04, "resistivity_times_mean_free_path_1e-16_ohm_m2": 11.0, "lowest_plasma_frequency_eV": 6.05, "highest_plasma_frequency_eV": 6.49, "resistivity_times_mean_free_path_along_best_axis_1e-16_ohm_m2": 9.91, "resistivity_times_mean_free_path_along_worst_axis_1e-16_ohm_m2": 11.6}, "structure": {"cell": {"a": 9.546, "c": 3.183}, "sites": [["Ta", "2a", 0, 0, 0], ["W", "8h", 0.3313, 0.3313, 0], ["W", "8i", 0.3339, 0, 0]], "relaxed_in": "r²SCAN", "starting_structure": "a calculated one from the Alexandria database"}, "ground_state": {"method": "r²SCAN", "program": "dft", "energy_above_hull_meV_per_atom": 0, "magnetic_order": "none"}, "notes_on_the_results": {"notes": ["The plasma frequency is 6.05 eV in the ab plane and 6.49 along c, with a root mean square of 6.20. On their own k-mesh, these sums have 0.37 states per eV and atom at the Fermi level.", "The resistivity times λ is 11.6 × 10⁻¹⁶ Ω m² in the ab plane and 9.91 along c, with a harmonic mean of 11.0."]}, "run_times": {"this_property": ["r²SCAN single point with band energies (9 atoms, 375 k-points, bands at 78 k-points): 49 s on 4 vCPUs (Intel Xeon).", "r²SCAN single point with band energies, 4 runs (9 atoms, 375 k-points): from 9 s (bands at 159 k-points) to 12 s (bands at 320 k-points) on 16 vCPUs (AMD EPYC), summing to 41 s.", "BoltzTraP2, band interpolation and Boltzmann transport, 3 runs (9 atoms): from 13 s (9 bands, 357 irreducible k-points) to 16 s (10 bands, 159 irreducible k-points) on 4 vCPUs (AMD EPYC), summing to 43 s.", "Together these used 17 vCPU-minutes."]}}